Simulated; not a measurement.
{"material": "amorphous Y₀.₆Al₀.₄O₁.₅ on 4H-SiC", "family": "amorphous insulators on GaN and silicon carbide", "design": {"channel": "4H-SiC", "host": "Y", "guest": "Al", "share": 0.4, "nitrogen": 0}, "what": "one periodic stack of amorphous Y₀.₆Al₀.₄O₁.₅ and 4H-SiC(0001), with two interfaces", "formula": "Al16Y24C120H24O72Si120", "method": "Quenched from the melt with the learned potential PET-MAD, and partly relaxed in r²SCAN with the channel's inner planes held. The barriers use this stack's line-up, HSE06 edges for the channel, and dielectric-dependent PBE0 edges for the vibrating glass. The channel is two mirrored halves, whose backs are capped with hydrogen and face each other across a gap.", "check_against_measurements": {"summary": "Barriers for holes were compared with 18 photoemission values from three groups, mostly of simple oxides on GaN. A change of insulator within one group's values was 0.63 eV off, against 1.03 eV for predicting no change, but among the metal oxides alone it was hardly better than predicting no change. Barriers for electrons failed the same check (1.6 eV off, no better than no change), and oxynitrides, the interface's own dipole and the other properties are unchecked.", "properties": {"barrier for holes": {"bar": "missed, with an error in a change of 0.63 eV, where 0.5 was allowed and predicting no change gives 1.03", "least_change_taken_as_resolved": "0.65 eV"}}, "failed": {"barrier for electrons": "an error in a change of 1.63 eV, against a bar of 0.50 and 1.60 for predicting no change"}}, "known_limit": "Against 12 measured cases on GaN and SiC, ten of this method's conduction edges were within about 0.8 eV, as often high as low. MgO's was about 3 eV too low, and that of an oxide of Al and Ti 1.5 eV too high. So a change in the barrier for electrons between insulators was no better than predicting none.", "caveats": ["By our own rule, a cell is partly crystallised if its cations' strongest Bragg peak is over half a perfect crystal's. Glassy ones have 0.15 to 0.4 of it, and some lie between.", "The hybrid's gaps of these glasses can miss those of real films by about 2 eV either way. Silica's is 9.9 eV against a measured 8.9 (Afanas'ev and Stesmans, 2000), and MgO's barriers on GaN are 2.3 eV for holes and 0.1 for electrons, against a measured 1.2 and 2.8 (Supardan and colleagues, 2019)."], "quench_ps": 13.8, "partly_crystallised": false, "strongest_bragg_peak_of_the_cations": 0.27, "barriers_ev": {"electrons": 0.412, "holes": 2.656}, "r2scan_gap_at_one_k_point_ev": 2.641, "largest_force_left_ev_angstrom": 0.09, "structure_from_learned_potential": {"lattice_angstrom": [[9.228, 5.328, 0.0], [-9.228, 5.328, 0.0], [0.0, 0.0, 46.098]], "sites_fractional": [["Si", 0.9995, 0.5013, 0.5944], ["Si", 0.1595, 0.831, 0.5954], ["Si", 0.9946, 0.9977, 0.5937], ["Si", 0.1655, 0.3342, 0.5963], ["Si", 0.3381, 0.6689, 0.5946], ["Si", 0.3349, 0.1668, 0.5958], ["Si", 0.4986, 0.4983, 0.5965], ["Si", 0.6656, 0.8335, 0.5914], ["Si", 0.4946, 0.997, 0.596], ["Si", 0.6714, 0.3387, 0.5955], ["Si", 0.8298, 0.6713, 0.5929], ["Si", 0.8303, 0.1646, 0.5933], ["C", 0.1683, 0.6677, 0.5819], ["C", 0.3299, 0.9982, 0.5821], ["C", 0.1662, 0.1672, 0.5825], ["C", 0.3321, 0.4987, 0.582], ["C", 0.499, 0.8355, 0.58], ["C", 0.5009, 0.3336, 0.5819], ["C", 0.6603, 0.6639, 0.5801], ["C", 0.8323, 0.0003, 0.5791], ["C", 0.6629, 0.1661, 0.5821], ["C", 0.8348, 0.5035, 0.5805], ["C", 0.999, 0.8352, 0.5799], ["C", 0.9993, 0.3334, 0.5814], ["Si", 0.167, 0.667, 0.5403], ["Si", 0.3327, 0.9997, 0.5405], ["Si", 0.1669, 0.1671, 0.5405], ["Si", 0.3331, 0.4995, 0.5405], ["Si", 0.4994, 0.8339, 0.5395], ["Si", 0.5002, 0.3336, 0.5406], ["Si", 0.6648, 0.6653, 0.5395], ["Si", 0.8334, 0.0001, 0.539], ["Si", 0.6653, 0.1664, 0.5404], ["Si", 0.8334, 0.5003, 0.5399], ["Si", 0.0002, 0.8339, 0.5395], ["Si", 0.0003, 0.3335, 0.5401], ["C", 0.1667, 0.5, 0.5263], ["C", 0.3333, 0.8333, 0.5263], ["C", 0.1667, 1.0, 0.5263], ["C", 0.3333, 0.3333, 0.5263], ["C", 0.5, 0.6667, 0.5263], ["C", 0.5, 0.1667, 0.5263], ["C", 0.6667, 0.5, 0.5263], ["C", 0.8333, 0.8333, 0.5263], ["C", 0.6667, 1.0, 0.5263], ["C", 0.8333, 0.3333, 0.5263], ["C", 0.0, 0.6667, 0.5263], ["C", 0.0, 0.1667, 0.5263], ["Si", 0.1667, 0.5, 0.4852], ["Si", 0.3333, 0.8333, 0.4852], ["Si", 0.1667, 1.0, 0.4852], ["Si", 0.3333, 0.3333, 0.4852], ["Si", 0.5, 0.6667, 0.4852], ["Si", 0.5, 0.1667, 0.4852], ["Si", 0.6667, 0.5, 0.4852], ["Si", 0.8333, 0.8333, 0.4852], ["Si", 0.6667, 1.0, 0.4852], ["Si", 0.8333, 0.3333, 0.4852], ["Si", 0.0, 0.6667, 0.4852], ["Si", 0.0, 0.1667, 0.4852], ["C", 0.1667, 0.6667, 0.4716], ["C", 0.3333, 0.0, 0.4716], ["C", 0.1667, 0.1667, 0.4716], ["C", 0.3333, 0.5, 0.4716], ["C", 0.5, 0.8333, 0.4716], ["C", 0.5, 0.3333, 0.4716], ["C", 0.6667, 0.6667, 0.4716], ["C", 0.8333, 0.0, 0.4716], ["C", 0.6667, 0.1667, 0.4716], ["C", 0.8333, 0.5, 0.4716], ["C", 0.0, 0.8333, 0.4716], ["C", 0.0, 0.3333, 0.4716], ["Si", 0.1667, 0.6667, 0.4306], ["Si", 0.3333, 0.0, 0.4306], ["Si", 0.1667, 0.1667, 0.4306], ["Si", 0.3333, 0.5, 0.4306], ["Si", 0.5, 0.8333, 0.4306], ["Si", 0.5, 0.3333, 0.4306], ["Si", 0.6667, 0.6667, 0.4306], ["Si", 0.8333, 0.0, 0.4306], ["Si", 0.6667, 0.1667, 0.4306], ["Si", 0.8333, 0.5, 0.4306], ["Si", 0.0, 0.8333, 0.4306], ["Si", 0.0, 0.3333, 0.4306], ["C", 1.0, 0.5, 0.4171], ["C", 0.1667, 0.8333, 0.4171], ["C", 0.0, 0.0, 0.4171], ["C", 0.1667, 0.3333, 0.4171], ["C", 0.3333, 0.6667, 0.4171], ["C", 0.3333, 0.1667, 0.4171], ["C", 0.5, 0.5, 0.4171], ["C", 0.6667, 0.8333, 0.4171], ["C", 0.5, 1.0, 0.4171], ["C", 0.6667, 0.3333, 0.4171], ["C", 0.8333, 0.6667, 0.4171], ["C", 0.8333, 0.1667, 0.4171], ["Si", 1.0, 0.5, 0.376], ["Si", 0.1667, 0.8333, 0.376], ["Si", 0.0, 0.0, 0.376], ["Si", 0.1667, 0.3333, 0.376], ["Si", 0.3333, 0.6667, 0.376], ["Si", 0.3333, 0.1667, 0.376], ["Si", 0.5, 0.5, 0.376], ["Si", 0.6667, 0.8333, 0.376], ["Si", 0.5, 1.0, 0.376], ["Si", 0.6667, 0.3333, 0.376], ["Si", 0.8333, 0.6667, 0.376], ["Si", 0.8333, 0.1667, 0.376], ["C", 0.1667, 0.6667, 0.3623], ["C", 0.3333, 0.0, 0.3623], ["C", 0.1667, 0.1667, 0.3623], ["C", 0.3333, 0.5, 0.3623], ["C", 0.5, 0.8333, 0.3623], ["C", 0.5, 0.3333, 0.3623], ["C", 0.6667, 0.6667, 0.3623], ["C", 0.8333, 0.0, 0.3623], ["C", 0.6667, 0.1667, 0.3623], ["C", 0.8333, 0.5, 0.3623], ["C", 0.0, 0.8333, 0.3623], ["C", 0.0, 0.3333, 0.3623], ["H", 0.1667, 0.6667, 0.3391], ["H", 0.3333, 0.0, 0.3391], ["H", 0.1667, 0.1667, 0.3391], ["H", 0.3333, 0.5, 0.3391], ["H", 0.5, 0.8333, 0.3391], ["H", 0.5, 0.3333, 0.3391], ["H", 0.6667, 0.6667, 0.3391], ["H", 0.8333, 0.0, 0.3391], ["H", 0.6667, 0.1667, 0.3391], ["H", 0.8333, 0.5, 0.3391], ["H", 0.0, 0.8333, 0.3391], ["H", 0.0, 0.3333, 0.3391], ["Si", 0.001, 0.4962, 0.9989], ["Si", 0.1728, 0.8396, 0.0002], ["Si", 0.0083, 0.0053, 0.9996], ["Si", 0.173, 0.3403, 0.9996], ["Si", 0.3364, 0.6703, 0.9994], ["Si", 0.338, 0.1717, 0.0027], ["Si", 0.5053, 0.5023, 0.9999], ["Si", 0.6736, 0.8369, 0.9989], ["Si", 0.5055, 0.008, 0.0007], ["Si", 0.6699, 0.3379, 0.9998], ["Si", 0.8389, 0.6695, 0.9987], ["Si", 0.8358, 0.1668, 0.9986], ["C", 0.1685, 0.6689, 0.0123], ["C", 0.337, 0.0028, 0.0147], ["C", 0.1707, 0.1719, 0.0138], ["C", 0.3388, 0.506, 0.0134], ["C", 0.5045, 0.8376, 0.0122], ["C", 0.5046, 0.3369, 0.0145], ["C", 0.6722, 0.67, 0.0129], ["C", 0.8389, 0.0023, 0.0129], ["C", 0.6723, 0.1717, 0.0136], ["C", 0.837, 0.5027, 0.0129], ["C", 0.0048, 0.8365, 0.013], ["C", 0.0024, 0.3326, 0.0133], ["Si", 0.1667, 0.6668, 0.0542], ["Si", 0.3338, 0.0001, 0.0552], ["Si", 0.1667, 0.1676, 0.0548], ["Si", 0.3342, 0.5012, 0.0544], ["Si", 0.5009, 0.8338, 0.0542], ["Si", 0.5011, 0.3342, 0.055], ["Si", 0.6678, 0.6674, 0.0542], ["Si", 0.8344, 0.0005, 0.0542], ["Si", 0.668, 0.1679, 0.0545], ["Si", 0.8338, 0.5003, 0.0542], ["Si", 0.0005, 0.8337, 0.0544], ["Si", 1.0, 0.3328, 0.0542], ["C", 0.1667, 0.5, 0.0682], ["C", 0.3333, 0.8333, 0.0682], ["C", 0.1667, 1.0, 0.0682], ["C", 0.3333, 0.3333, 0.0682], ["C", 0.5, 0.6667, 0.0682], ["C", 0.5, 0.1667, 0.0682], ["C", 0.6667, 0.5, 0.0682], ["C", 0.8333, 0.8333, 0.0682], ["C", 0.6667, 1.0, 0.0682], ["C", 0.8333, 0.3333, 0.0682], ["C", 0.0, 0.6667, 0.0682], ["C", 0.0, 0.1667, 0.0682], ["Si", 0.1667, 0.5, 0.1092], ["Si", 0.3333, 0.8333, 0.1092], ["Si", 0.1667, 1.0, 0.1092], ["Si", 0.3333, 0.3333, 0.1092], ["Si", 0.5, 0.6667, 0.1092], ["Si", 0.5, 0.1667, 0.1092], ["Si", 0.6667, 0.5, 0.1092], ["Si", 0.8333, 0.8333, 0.1092], ["Si", 0.6667, 1.0, 0.1092], ["Si", 0.8333, 0.3333, 0.1092], ["Si", 0.0, 0.6667, 0.1092], ["Si", 0.0, 0.1667, 0.1092], ["C", 0.1667, 0.6667, 0.1229], ["C", 0.3333, 0.0, 0.1229], ["C", 0.1667, 0.1667, 0.1229], ["C", 0.3333, 0.5, 0.1229], ["C", 0.5, 0.8333, 0.1229], ["C", 0.5, 0.3333, 0.1229], ["C", 0.6667, 0.6667, 0.1229], ["C", 0.8333, 0.0, 0.1229], ["C", 0.6667, 0.1667, 0.1229], ["C", 0.8333, 0.5, 0.1229], ["C", 0.0, 0.8333, 0.1229], ["C", 0.0, 0.3333, 0.1229], ["Si", 0.1667, 0.6667, 0.1639], ["Si", 0.3333, 0.0, 0.1639], ["Si", 0.1667, 0.1667, 0.1639], ["Si", 0.3333, 0.5, 0.1639], ["Si", 0.5, 0.8333, 0.1639], ["Si", 0.5, 0.3333, 0.1639], ["Si", 0.6667, 0.6667, 0.1639], ["Si", 0.8333, 0.0, 0.1639], ["Si", 0.6667, 0.1667, 0.1639], ["Si", 0.8333, 0.5, 0.1639], ["Si", 0.0, 0.8333, 0.1639], ["Si", 0.0, 0.3333, 0.1639], ["C", 1.0, 0.5, 0.1774], ["C", 0.1667, 0.8333, 0.1774], ["C", 0.0, 0.0, 0.1774], ["C", 0.1667, 0.3333, 0.1774], ["C", 0.3333, 0.6667, 0.1774], ["C", 0.3333, 0.1667, 0.1774], ["C", 0.5, 0.5, 0.1774], ["C", 0.6667, 0.8333, 0.1774], ["C", 0.5, 1.0, 0.1774], ["C", 0.6667, 0.3333, 0.1774], ["C", 0.8333, 0.6667, 0.1774], ["C", 0.8333, 0.1667, 0.1774], ["Si", 1.0, 0.5, 0.2185], ["Si", 0.1667, 0.8333, 0.2185], ["Si", 0.0, 0.0, 0.2185], ["Si", 0.1667, 0.3333, 0.2185], ["Si", 0.3333, 0.6667, 0.2185], ["Si", 0.3333, 0.1667, 0.2185], ["Si", 0.5, 0.5, 0.2185], ["Si", 0.6667, 0.8333, 0.2185], ["Si", 0.5, 1.0, 0.2185], ["Si", 0.6667, 0.3333, 0.2185], ["Si", 0.8333, 0.6667, 0.2185], ["Si", 0.8333, 0.1667, 0.2185], ["C", 0.1667, 0.6667, 0.2322], ["C", 0.3333, 0.0, 0.2322], ["C", 0.1667, 0.1667, 0.2322], ["C", 0.3333, 0.5, 0.2322], ["C", 0.5, 0.8333, 0.2322], ["C", 0.5, 0.3333, 0.2322], ["C", 0.6667, 0.6667, 0.2322], ["C", 0.8333, 0.0, 0.2322], ["C", 0.6667, 0.1667, 0.2322], ["C", 0.8333, 0.5, 0.2322], ["C", 0.0, 0.8333, 0.2322], ["C", 0.0, 0.3333, 0.2322], ["H", 0.1667, 0.6667, 0.2554], ["H", 0.3333, 0.0, 0.2554], ["H", 0.1667, 0.1667, 0.2554], ["H", 0.3333, 0.5, 0.2554], ["H", 0.5, 0.8333, 0.2554], ["H", 0.5, 0.3333, 0.2554], ["H", 0.6667, 0.6667, 0.2554], ["H", 0.8333, 0.0, 0.2554], ["H", 0.6667, 0.1667, 0.2554], ["H", 0.8333, 0.5, 0.2554], ["H", 0.0, 0.8333, 0.2554], ["H", 0.0, 0.3333, 0.2554], ["O", 0.798, 0.8722, 0.8557], ["O", 0.4608, 0.6959, 0.8475], ["Al", 0.0746, 0.6615, 0.8131], ["Al", 0.6083, 0.5417, 0.7136], ["O", 0.8039, 0.3094, 0.6919], ["Al", 0.7471, 0.2294, 0.8803], ["O", 0.1836, 0.3548, 0.9645], ["Y", 0.7462, 0.0885, 0.709], ["O", 0.2646, 0.7063, 0.8111], ["O", 0.068, 0.0858, 0.8482], ["O", 0.8854, 0.3451, 0.9056], ["Y", 0.3199, 0.1961, 0.7281], ["O", 0.8955, 0.0995, 0.7406], ["O", 0.83, 0.1524, 0.6287], ["O", 0.3249, 0.3209, 0.6831], ["O", 0.9947, 0.4798, 0.964], ["O", 0.1644, 0.337, 0.6328], ["O", 0.2394, 0.0331, 0.6923], ["O", 0.5092, 0.0287, 0.9652], ["Y", 0.6324, 0.5911, 0.7864], ["O", 0.5347, 0.012, 0.7983], ["O", 0.936, 0.4711, 0.8174], ["O", 0.0829, 0.9589, 0.9122], ["O", 0.0884, 0.7833, 0.7857], ["O", 0.5892, 0.7015, 0.9106], ["Al", 0.8238, 0.0009, 0.6481], ["O", 0.2267, 0.3382, 0.9076], ["Al", 0.4467, 0.0301, 0.8969], ["Al", 0.7464, 0.4303, 0.8262], ["Y", 0.0857, 0.7899, 0.8862], ["O", 0.1092, 0.6589, 0.918], ["O", 0.5817, 0.9006, 0.7378], ["O", 0.8256, 0.6902, 0.6272], ["Al", 0.4589, 0.7556, 0.7167], ["O", 0.1495, 0.4675, 0.6918], ["O", 0.697, 0.1998, 0.7522], ["O", 0.2241, 0.2635, 0.7625], ["Y", 0.2655, 0.8731, 0.6689], ["Y", 0.3065, 0.8577, 0.77], ["O", 0.6834, 0.8457, 0.9634], ["O", 0.7647, 0.8288, 0.7911], ["Y", 0.462, 0.9039, 0.8419], ["Y", 0.2545, 0.1849, 0.882], ["O", 0.6321, 0.3491, 0.7946], ["Al", 0.1282, 0.5902, 0.7143], ["Al", 0.507, 0.1819, 0.9466], ["O", 0.4915, 0.4886, 0.6324], ["O", 0.1641, 0.4181, 0.8279], ["Al", 0.2559, 0.761, 0.9408], ["Y", 0.6369, 0.6562, 0.8682], ["Al", 0.328, 0.5847, 0.8223], ["Y", 0.7762, 0.4113, 0.7316], ["Y", 0.2596, 0.2849, 0.812], ["Y", 0.6412, 0.9757, 0.9312], ["Y", 0.3422, 0.5196, 0.6658], ["Y", 0.3847, 0.5278, 0.9343], ["Al", 0.9004, 0.0535, 0.8679], ["O", 0.828, 0.1537, 0.963], ["Y", 0.0089, 0.272, 0.9311], ["O", 0.4933, 0.613, 0.7087], ["Al", 0.9715, 0.3241, 0.8267], ["O", 0.9317, 0.211, 0.7962], ["O", 0.6875, 0.3552, 0.6308], ["O", 0.5381, 0.3448, 0.7165], ["O", 0.6051, 0.0316, 0.8759], ["O", 0.7008, 0.3265, 0.8566], ["O", 0.0389, 0.7436, 0.8418], ["O", 0.1928, 0.8612, 0.9631], ["O", 0.3301, 0.6751, 0.9627], ["O", 0.4058, 0.7776, 0.6807], ["O", 0.6089, 0.1732, 0.9156], ["Al", 0.5252, 0.8477, 0.6486], ["O", 0.4786, 0.9725, 0.6322], ["O", 0.342, 0.1636, 0.9669], ["O", 0.8476, 0.672, 0.9631], ["O", 0.2896, 0.7117, 0.7339], ["O", 0.6705, 0.8496, 0.6269], ["O", 0.7451, 0.5994, 0.8271], ["O", 0.0794, 0.6885, 0.6904], ["O", 0.8455, 0.6673, 0.8998], ["O", 0.6744, 0.9416, 0.6731], ["O", 0.8797, 0.2031, 0.856], ["O", 0.0049, 0.4819, 0.7414], ["Y", 0.8419, 0.8252, 0.9307], ["O", 0.7106, 0.5456, 0.6834], ["Y", 0.1557, 0.1344, 0.6607], ["Y", 0.0472, 0.3043, 0.7557], ["O", 0.8665, 0.0472, 0.9066], ["O", 0.5053, 0.4958, 0.965], ["O", 0.4086, 0.5203, 0.7977], ["O", 0.4017, 0.871, 0.9176], ["O", 0.3568, 0.1103, 0.9186], ["Y", 0.5302, 0.3387, 0.662], ["Al", 0.1921, 0.0228, 0.9446], ["Al", 0.5639, 0.1749, 0.7784], ["O", 0.3692, 0.6828, 0.63], ["O", 0.3873, 0.3236, 0.8487], ["O", 0.7145, 0.5834, 0.7446], ["O", 0.6573, 0.3357, 0.9638], ["O", 0.3886, 0.0913, 0.7622], ["O", 0.0311, 0.0067, 0.9638], ["Y", 0.9703, 0.3299, 0.6609], ["O", 0.3219, 0.9651, 0.8673], ["Y", 0.7381, 0.0062, 0.776], ["O", 0.9968, 0.4994, 0.63], ["Y", 0.9346, 0.854, 0.8213], ["Y", 0.9006, 0.6049, 0.6572], ["Y", 0.8631, 0.506, 0.9314], ["O", 0.9487, 0.1221, 0.6765], ["O", 0.3397, 0.1656, 0.6317], ["O", 0.9739, 0.9952, 0.6294], ["O", 0.1381, 0.8197, 0.6308]]}, "structure_after_r2scan": {"lattice_angstrom": [[9.228, 5.328, 0.0], [-9.228, 5.328, 0.0], [0.0, 0.0, 46.098]], "sites_fractional": [["Si", 0.9981, 0.4991, 0.5947], ["Si", 0.159, 0.8305, 0.5951], ["Si", 0.9919, 0.995, 0.5935], ["Si", 0.1633, 0.3317, 0.5963], ["Si", 0.3357, 0.6663, 0.5945], ["Si", 0.3328, 0.1643, 0.5954], ["Si", 0.4964, 0.4957, 0.5966], ["Si", 0.6639, 0.831, 0.5915], ["Si", 0.4929, 0.9947, 0.5959], ["Si", 0.6696, 0.3368, 0.5956], ["Si", 0.8295, 0.6694, 0.5934], ["Si", 0.8284, 0.1625, 0.5933], ["C", 0.1665, 0.6659, 0.582], ["C", 0.3292, 0.997, 0.5818], ["C", 0.1641, 0.1649, 0.5824], ["C", 0.3304, 0.4967, 0.5821], ["C", 0.4975, 0.8331, 0.5801], ["C", 0.4995, 0.3319, 0.5819], ["C", 0.6598, 0.6621, 0.5805], ["C", 0.83, 0.9984, 0.5791], ["C", 0.6615, 0.1646, 0.5822], ["C", 0.8335, 0.5016, 0.5809], ["C", 0.9973, 0.8333, 0.5799], ["C", 0.9975, 0.3313, 0.5815], ["Si", 0.1667, 0.6666, 0.5404], ["Si", 0.3327, 0.9994, 0.5404], ["Si", 0.1664, 0.1666, 0.5405], ["Si", 0.3328, 0.4991, 0.5405], ["Si", 0.4992, 0.8335, 0.5395], ["Si", 0.5001, 0.3333, 0.5405], ["Si", 0.6647, 0.6649, 0.5397], ["Si", 0.833, 0.9998, 0.539], ["Si", 0.665, 0.1661, 0.5404], ["Si", 0.8333, 0.5002, 0.54], ["Si", 0.9999, 0.8335, 0.5396], ["Si", 1.0, 0.3332, 0.5402], ["C", 0.1667, 0.5, 0.5263], ["C", 0.3333, 0.8333, 0.5263], ["C", 0.1667, 1.0, 0.5263], ["C", 0.3333, 0.3333, 0.5263], ["C", 0.5, 0.6667, 0.5263], ["C", 0.5, 0.1667, 0.5263], ["C", 0.6667, 0.5, 0.5263], ["C", 0.8333, 0.8333, 0.5263], ["C", 0.6667, 1.0, 0.5263], ["C", 0.8333, 0.3333, 0.5263], ["C", 0.0, 0.6667, 0.5263], ["C", 0.0, 0.1667, 0.5263], ["Si", 0.1667, 0.5, 0.4852], ["Si", 0.3333, 0.8333, 0.4852], ["Si", 0.1667, 1.0, 0.4852], ["Si", 0.3333, 0.3333, 0.4852], ["Si", 0.5, 0.6667, 0.4852], ["Si", 0.5, 0.1667, 0.4852], ["Si", 0.6667, 0.5, 0.4852], ["Si", 0.8333, 0.8333, 0.4852], ["Si", 0.6667, 1.0, 0.4852], ["Si", 0.8333, 0.3333, 0.4852], ["Si", 0.0, 0.6667, 0.4852], ["Si", 0.0, 0.1667, 0.4852], ["C", 0.1667, 0.6667, 0.4716], ["C", 0.3333, 0.0, 0.4716], ["C", 0.1667, 0.1667, 0.4716], ["C", 0.3333, 0.5, 0.4716], ["C", 0.5, 0.8333, 0.4716], ["C", 0.5, 0.3333, 0.4716], ["C", 0.6667, 0.6667, 0.4716], ["C", 0.8333, 0.0, 0.4716], ["C", 0.6667, 0.1667, 0.4716], ["C", 0.8333, 0.5, 0.4716], ["C", 0.0, 0.8333, 0.4716], ["C", 0.0, 0.3333, 0.4716], ["Si", 0.1667, 0.6667, 0.4306], ["Si", 0.3333, 0.0, 0.4306], ["Si", 0.1667, 0.1667, 0.4306], ["Si", 0.3333, 0.5, 0.4306], ["Si", 0.5, 0.8333, 0.4306], ["Si", 0.5, 0.3333, 0.4306], ["Si", 0.6667, 0.6667, 0.4306], ["Si", 0.8333, 0.0, 0.4306], ["Si", 0.6667, 0.1667, 0.4306], ["Si", 0.8333, 0.5, 0.4306], ["Si", 0.0, 0.8333, 0.4306], ["Si", 0.0, 0.3333, 0.4306], ["C", 1.0, 0.5, 0.4171], ["C", 0.1667, 0.8333, 0.4171], ["C", 0.0, 0.0, 0.4171], ["C", 0.1667, 0.3333, 0.4171], ["C", 0.3333, 0.6667, 0.4171], ["C", 0.3333, 0.1667, 0.4171], ["C", 0.5, 0.5, 0.4171], ["C", 0.6667, 0.8333, 0.4171], ["C", 0.5, 1.0, 0.4171], ["C", 0.6667, 0.3333, 0.4171], ["C", 0.8333, 0.6667, 0.4171], ["C", 0.8333, 0.1667, 0.4171], ["Si", 1.0, 0.5, 0.376], ["Si", 0.1667, 0.8333, 0.376], ["Si", 0.0, 0.0, 0.376], ["Si", 0.1667, 0.3333, 0.376], ["Si", 0.3333, 0.6667, 0.376], ["Si", 0.3333, 0.1667, 0.376], ["Si", 0.5, 0.5, 0.376], ["Si", 0.6667, 0.8333, 0.376], ["Si", 0.5, 1.0, 0.376], ["Si", 0.6667, 0.3333, 0.376], ["Si", 0.8333, 0.6667, 0.376], ["Si", 0.8333, 0.1667, 0.376], ["C", 0.1667, 0.6667, 0.3623], ["C", 0.3333, 0.0, 0.3623], ["C", 0.1667, 0.1667, 0.3623], ["C", 0.3333, 0.5, 0.3623], ["C", 0.5, 0.8333, 0.3623], ["C", 0.5, 0.3333, 0.3623], ["C", 0.6667, 0.6667, 0.3623], ["C", 0.8333, 0.0, 0.3623], ["C", 0.6667, 0.1667, 0.3623], ["C", 0.8333, 0.5, 0.3623], ["C", 0.0, 0.8333, 0.3623], ["C", 0.0, 0.3333, 0.3623], ["H", 0.1667, 0.6667, 0.3391], ["H", 0.3333, 0.0, 0.3391], ["H", 0.1667, 0.1667, 0.3391], ["H", 0.3333, 0.5, 0.3391], ["H", 0.5, 0.8333, 0.3391], ["H", 0.5, 0.3333, 0.3391], ["H", 0.6667, 0.6667, 0.3391], ["H", 0.8333, 0.0, 0.3391], ["H", 0.6667, 0.1667, 0.3391], ["H", 0.8333, 0.5, 0.3391], ["H", 0.0, 0.8333, 0.3391], ["H", 0.0, 0.3333, 0.3391], ["Si", 0.998, 0.4935, 0.9991], ["Si", 0.1704, 0.8367, 0.0005], ["Si", 0.0059, 0.0027, 0.9997], ["Si", 0.1699, 0.3374, 0.9995], ["Si", 0.3336, 0.6676, 0.9996], ["Si", 0.3355, 0.1688, 0.0025], ["Si", 0.5029, 0.5002, 0.9997], ["Si", 0.6716, 0.8343, 0.9993], ["Si", 0.503, 0.0047, 0.0009], ["Si", 0.6667, 0.3343, 0.9997], ["Si", 0.8364, 0.6663, 0.9989], ["Si", 0.833, 0.1636, 0.9987], ["C", 0.1661, 0.6664, 0.0124], ["C", 0.3351, 0.0006, 0.0147], ["C", 0.169, 0.1698, 0.0137], ["C", 0.3364, 0.5034, 0.0133], ["C", 0.5023, 0.8349, 0.0123], ["C", 0.5021, 0.3345, 0.0142], ["C", 0.67, 0.6674, 0.013], ["C", 0.8372, 0.0002, 0.013], ["C", 0.67, 0.1691, 0.0135], ["C", 0.8342, 0.4996, 0.0129], ["C", 0.0028, 0.8343, 0.013], ["C", 0.0001, 0.3304, 0.0133], ["Si", 0.1662, 0.6664, 0.0542], ["Si", 0.3335, 0.9997, 0.0552], ["Si", 0.1665, 0.1673, 0.0547], ["Si", 0.3338, 0.5008, 0.0543], ["Si", 0.5005, 0.8334, 0.0541], ["Si", 0.5006, 0.3338, 0.0549], ["Si", 0.6674, 0.6668, 0.0541], ["Si", 0.8343, 0.0001, 0.0542], ["Si", 0.6678, 0.1675, 0.0545], ["Si", 0.8331, 0.4996, 0.0542], ["Si", 0.0002, 0.8333, 0.0543], ["Si", 0.9995, 0.3322, 0.0542], ["C", 0.1667, 0.5, 0.0682], ["C", 0.3333, 0.8333, 0.0682], ["C", 0.1667, 1.0, 0.0682], ["C", 0.3333, 0.3333, 0.0682], ["C", 0.5, 0.6667, 0.0682], ["C", 0.5, 0.1667, 0.0682], ["C", 0.6667, 0.5, 0.0682], ["C", 0.8333, 0.8333, 0.0682], ["C", 0.6667, 1.0, 0.0682], ["C", 0.8333, 0.3333, 0.0682], ["C", 0.0, 0.6667, 0.0682], ["C", 0.0, 0.1667, 0.0682], ["Si", 0.1667, 0.5, 0.1092], ["Si", 0.3333, 0.8333, 0.1092], ["Si", 0.1667, 1.0, 0.1092], ["Si", 0.3333, 0.3333, 0.1092], ["Si", 0.5, 0.6667, 0.1092], ["Si", 0.5, 0.1667, 0.1092], ["Si", 0.6667, 0.5, 0.1092], ["Si", 0.8333, 0.8333, 0.1092], ["Si", 0.6667, 1.0, 0.1092], ["Si", 0.8333, 0.3333, 0.1092], ["Si", 0.0, 0.6667, 0.1092], ["Si", 0.0, 0.1667, 0.1092], ["C", 0.1667, 0.6667, 0.1229], ["C", 0.3333, 0.0, 0.1229], ["C", 0.1667, 0.1667, 0.1229], ["C", 0.3333, 0.5, 0.1229], ["C", 0.5, 0.8333, 0.1229], ["C", 0.5, 0.3333, 0.1229], ["C", 0.6667, 0.6667, 0.1229], ["C", 0.8333, 0.0, 0.1229], ["C", 0.6667, 0.1667, 0.1229], ["C", 0.8333, 0.5, 0.1229], ["C", 0.0, 0.8333, 0.1229], ["C", 0.0, 0.3333, 0.1229], ["Si", 0.1667, 0.6667, 0.1639], ["Si", 0.3333, 0.0, 0.1639], ["Si", 0.1667, 0.1667, 0.1639], ["Si", 0.3333, 0.5, 0.1639], ["Si", 0.5, 0.8333, 0.1639], ["Si", 0.5, 0.3333, 0.1639], ["Si", 0.6667, 0.6667, 0.1639], ["Si", 0.8333, 0.0, 0.1639], ["Si", 0.6667, 0.1667, 0.1639], ["Si", 0.8333, 0.5, 0.1639], ["Si", 0.0, 0.8333, 0.1639], ["Si", 0.0, 0.3333, 0.1639], ["C", 1.0, 0.5, 0.1774], ["C", 0.1667, 0.8333, 0.1774], ["C", 0.0, 0.0, 0.1774], ["C", 0.1667, 0.3333, 0.1774], ["C", 0.3333, 0.6667, 0.1774], ["C", 0.3333, 0.1667, 0.1774], ["C", 0.5, 0.5, 0.1774], ["C", 0.6667, 0.8333, 0.1774], ["C", 0.5, 1.0, 0.1774], ["C", 0.6667, 0.3333, 0.1774], ["C", 0.8333, 0.6667, 0.1774], ["C", 0.8333, 0.1667, 0.1774], ["Si", 1.0, 0.5, 0.2185], ["Si", 0.1667, 0.8333, 0.2185], ["Si", 0.0, 0.0, 0.2185], ["Si", 0.1667, 0.3333, 0.2185], ["Si", 0.3333, 0.6667, 0.2185], ["Si", 0.3333, 0.1667, 0.2185], ["Si", 0.5, 0.5, 0.2185], ["Si", 0.6667, 0.8333, 0.2185], ["Si", 0.5, 1.0, 0.2185], ["Si", 0.6667, 0.3333, 0.2185], ["Si", 0.8333, 0.6667, 0.2185], ["Si", 0.8333, 0.1667, 0.2185], ["C", 0.1667, 0.6667, 0.2322], ["C", 0.3333, 0.0, 0.2322], ["C", 0.1667, 0.1667, 0.2322], ["C", 0.3333, 0.5, 0.2322], ["C", 0.5, 0.8333, 0.2322], ["C", 0.5, 0.3333, 0.2322], ["C", 0.6667, 0.6667, 0.2322], ["C", 0.8333, 0.0, 0.2322], ["C", 0.6667, 0.1667, 0.2322], ["C", 0.8333, 0.5, 0.2322], ["C", 0.0, 0.8333, 0.2322], ["C", 0.0, 0.3333, 0.2322], ["H", 0.1667, 0.6667, 0.2554], ["H", 0.3333, 0.0, 0.2554], ["H", 0.1667, 0.1667, 0.2554], ["H", 0.3333, 0.5, 0.2554], ["H", 0.5, 0.8333, 0.2554], ["H", 0.5, 0.3333, 0.2554], ["H", 0.6667, 0.6667, 0.2554], ["H", 0.8333, 0.0, 0.2554], ["H", 0.6667, 0.1667, 0.2554], ["H", 0.8333, 0.5, 0.2554], ["H", 0.0, 0.8333, 0.2554], ["H", 0.0, 0.3333, 0.2554], ["O", 0.782, 0.8582, 0.8553], ["O", 0.4484, 0.6786, 0.8481], ["Al", 0.0579, 0.6443, 0.8136], ["Al", 0.5893, 0.5195, 0.7147], ["O", 0.7985, 0.3029, 0.6926], ["Al", 0.735, 0.2184, 0.881], ["O", 0.1775, 0.3499, 0.9643], ["Y", 0.7358, 0.0784, 0.7091], ["O", 0.2477, 0.6896, 0.8126], ["O", 0.0504, 0.0685, 0.8484], ["O", 0.8779, 0.3323, 0.9057], ["Y", 0.3077, 0.1737, 0.728], ["O", 0.8847, 0.086, 0.7405], ["O", 0.8268, 0.1488, 0.6288], ["O", 0.317, 0.308, 0.6831], ["O", 0.9892, 0.4755, 0.9642], ["O", 0.1602, 0.3316, 0.6329], ["O", 0.2349, 0.0179, 0.6911], ["O", 0.5048, 0.0222, 0.9653], ["Y", 0.6062, 0.571, 0.7871], ["O", 0.5231, 0.9935, 0.7987], ["O", 0.9183, 0.4539, 0.8175], ["O", 0.0753, 0.9468, 0.9124], ["O", 0.0724, 0.7659, 0.7861], ["O", 0.5842, 0.7009, 0.9114], ["Al", 0.8183, 0.9961, 0.6479], ["O", 0.2199, 0.3242, 0.9075], ["Al", 0.4367, 0.0181, 0.8968], ["Al", 0.7285, 0.4132, 0.8266], ["Y", 0.0726, 0.7759, 0.8861], ["O", 0.1009, 0.6497, 0.9181], ["O", 0.5735, 0.8871, 0.7376], ["O", 0.8261, 0.6845, 0.6279], ["Al", 0.4479, 0.7409, 0.7171], ["O", 0.1436, 0.4526, 0.693], ["O", 0.6855, 0.183, 0.753], ["O", 0.2115, 0.2408, 0.7623], ["Y", 0.2507, 0.8493, 0.6688], ["Y", 0.2897, 0.8378, 0.7708], ["O", 0.6806, 0.8405, 0.9638], ["O", 0.7422, 0.8089, 0.7912], ["Y", 0.4511, 0.8873, 0.8424], ["Y", 0.2402, 0.1669, 0.8814], ["O", 0.6173, 0.3283, 0.7951], ["Al", 0.1158, 0.5738, 0.7145], ["Al", 0.5013, 0.1729, 0.9467], ["O", 0.4859, 0.4817, 0.6325], ["O", 0.1479, 0.4051, 0.8319], ["Al", 0.2468, 0.7523, 0.9411], ["Y", 0.6274, 0.6456, 0.8696], ["Al", 0.3101, 0.5671, 0.824], ["Y", 0.7647, 0.3972, 0.7334], ["Y", 0.2256, 0.2622, 0.812], ["Y", 0.6317, 0.9624, 0.9314], ["Y", 0.3371, 0.5099, 0.6656], ["Y", 0.3726, 0.517, 0.9346], ["Al", 0.8846, 0.0392, 0.8674], ["O", 0.8235, 0.1473, 0.9631], ["Y", 0.001, 0.2584, 0.931], ["O", 0.4763, 0.5938, 0.7107], ["Al", 0.9584, 0.3106, 0.8268], ["O", 0.9402, 0.2024, 0.7961], ["O", 0.6845, 0.3537, 0.6312], ["O", 0.526, 0.3241, 0.7177], ["O", 0.5931, 0.0193, 0.8761], ["O", 0.6879, 0.3185, 0.8583], ["O", 0.0185, 0.7254, 0.842], ["O", 0.188, 0.8554, 0.9633], ["O", 0.324, 0.6692, 0.9629], ["O", 0.4019, 0.765, 0.6809], ["O", 0.6009, 0.1637, 0.9154], ["Al", 0.5197, 0.8418, 0.6483], ["O", 0.4763, 0.9689, 0.6321], ["O", 0.3378, 0.1578, 0.9667], ["O", 0.8443, 0.6661, 0.9633], ["O", 0.2777, 0.7, 0.7336], ["O", 0.6664, 0.8445, 0.6271], ["O", 0.7257, 0.5819, 0.827], ["O", 0.0619, 0.665, 0.69], ["O", 0.8326, 0.6557, 0.9001], ["O", 0.6681, 0.9395, 0.6728], ["O", 0.8606, 0.1864, 0.8552], ["O", 0.9954, 0.468, 0.7421], ["Y", 0.8346, 0.8161, 0.9313], ["O", 0.6893, 0.529, 0.684], ["Y", 0.1495, 0.1212, 0.66], ["Y", 0.0428, 0.2908, 0.7537], ["O", 0.8568, 0.0354, 0.9063], ["O", 0.5013, 0.4945, 0.9647], ["O", 0.3809, 0.5003, 0.7979], ["O", 0.3928, 0.8608, 0.918], ["O", 0.349, 0.1, 0.9185], ["Y", 0.5166, 0.3221, 0.6616], ["Al", 0.1863, 0.0154, 0.9447], ["Al", 0.5491, 0.1546, 0.7787], ["O", 0.3642, 0.6781, 0.6302], ["O", 0.3631, 0.2923, 0.8463], ["O", 0.6949, 0.5621, 0.746], ["O", 0.6519, 0.3287, 0.9636], ["O", 0.3753, 0.0683, 0.7619], ["O", 0.0273, 0.0039, 0.9637], ["Y", 0.9673, 0.3218, 0.6611], ["O", 0.3095, 0.9484, 0.8676], ["Y", 0.7284, 0.9934, 0.7755], ["O", 0.994, 0.4938, 0.6305], ["Y", 0.9135, 0.8324, 0.8208], ["Y", 0.8755, 0.5775, 0.6577], ["Y", 0.8548, 0.4945, 0.9319], ["O", 0.9437, 0.113, 0.6766], ["O", 0.3359, 0.1631, 0.6312], ["O", 0.9681, 0.9908, 0.6291], ["O", 0.1403, 0.8253, 0.6304]]}, "definitions": "The barrier for holes is the channel's valence edge less the insulator's, and that for electrons is the insulator's conduction edge less the channel's. By our own rule, the glass's valence edge passes over one filled level for every 20 anions, which in oxides usually puts it 0.2 to 0.7 eV under the highest, and with nitrogen can put it further. Its conduction edge passes over up to as many empty levels that are spread over fewer than ten atoms.", "run_times": ["r²SCAN and HSE06 on the channel's crystal (8 atoms): 8 s on 16 vCPUs (Intel Xeon).", "melt, quench and vibrations of the glass with PET-MAD, 6 runs (105 atoms): 1,989 to 2,184 s each on 4 vCPUs (AMD EPYC).", "r²SCAN relaxation of the glass in the DFT code, 6 runs (105 atoms): 94 to 702 s each on 16 vCPUs (AMD EPYC, Intel Xeon).", "levels of the glass in the DFT code, once with HSE06 and twice with dielectric-dependent PBE0, 6 runs (105 atoms): 182 to 399 s each on 16 vCPUs (AMD EPYC, Intel Xeon).", "melt and quench of the insulator on the channel with PET-MAD, 10 runs (280 atoms): 709 to 1,714 s each on 16 vCPUs (AMD EPYC, Intel Xeon).", "r²SCAN relaxation of the stack in the DFT code, 10 runs (376 atoms): 167 to 367 s each on 16 vCPUs (AMD EPYC)."]}